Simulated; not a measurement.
{"formula": "NbCr2P", "space_group": "Cmcm", "property": "optical response and colour of a metal", "method": {"name": "r²SCAN", "program": "dft", "known_error": "In our tests on 21 metals, its reflectance near 633 nm missed the measured one by 4 percentage points in the median, but by 19 to 28 in copper, TiN and AuAl₂, and in an earlier test by 38 in VN."}, "notes": ["The spectrum is that of independent particles, without local fields or spin–orbit coupling. The free electrons' damping isn't calculated, but taken as 0.1 eV. The transitions between bands are smeared by 0.1 eV, and their lifetimes, which would smooth peaks and dips, are left out.", "A reflectance is a flat surface's at normal incidence, and the colour is that of its mirror reflection in daylight. They and ε are means over polarisations. The film is free-standing and has that mean ε, and the sunlight is AM1.5G. The sphere is far smaller than the wavelength, and a value for a range is a mean over photon energy.", "These are the figures of the magnetic order that is given, and can change much with that order. The plasma energy and colour can be far off if the moments are false.", "The lowest plasmon is taken as the first energy at which ε₁ rises through zero with an ε₂ under 2, or under 5 if that zero is sharp. The strongest peak of energy loss can lie far higher. Over 8 eV ε₁ often grazes zero, so the plasmon can be many eV wide, and another zero could have counted. Its energy hasn't been tested against measurement.", "The remaining notes are on the crystal's structure and ground state.", "r²SCAN puts the magnetic metals Cr, Fe and Co too low in energy beside many of their compounds, so one that has been made can seem unstable, most of all where that element is among its competing phases.", "r²SCAN can give a metal moments that are too large, or that the real one lacks, and can choose the wrong order."], "values": {"unscreened_plasma_energy_of_free_electrons_eV": 2.27, "least_unscreened_plasma_energy_over_polarisations_eV": 1.86, "polarisation_of_plasmon_and_onset": "along b", "lowest_plasmon_eV": 21.18, "interband_onset_eV": null, "reflectance_percent": {"450 nm": 53, "550 nm": 52, "633 nm": 55, "650 nm": 54}, "permittivity_at_633_nm": {"ε1": 4.5, "ε2": 25}, "interband_ε2": {"0.5 eV": 90, "0.75 eV": 57, "1 eV": 42, "1.25 eV": 41, "1.5 eV": 24, "2 eV": 24, "3 eV": 18, "5 eV": 11}, "colour_CIELAB": {"L*": 78, "a*": 2, "b*": 0, "C*": 2}, "sunlight_absorbed_by_an_opaque_piece_percent": 42, "daylight_through_a_10_nm_film_percent": 20, "width_of_hyperbolic_range_eV": 0.0, "absorption_of_a_small_sphere_in_water_um2_per_um3": {"400 to 700 nm": 12, "700 to 1350 nm": 4.5}, "mean_interband_ε2_from_800_to_2500_nm": 48}, "structure": {"cell": {"a": 3.525, "b": 9.002, "c": 6.99}, "sites": [["Nb", "4c", 0, 0.0539, 0.25], ["Cr", "8f", 0, 0.3585, 0.0557], ["P", "4c", 0, 0.7643, 0.25]], "relaxed_in": "r²SCAN", "starting_structure": "a calculated one from the Alexandria database"}, "ground_state": {"method": "r²SCAN", "program": "dft", "energy_above_hull_meV_per_atom": 162, "magnetic_order": "antiferromagnetic"}, "notes_on_the_results": {"notes": ["The free electrons' plasma energy is 2.27 eV (2.1 along a, 2.7 along b and 1.9 along c). The plasmon is given for light polarised along b, where the crystal conducts best. That polarisation's ε₁ first rises through zero at 0.84 eV, but with an ε₂ of 34 that is too damped to count as a plasmon. The lowest zero that is sharp, or has little loss, is the plasmon at 21.18 eV.", "For light polarised along b, the ε₂ of the transitions between bands is already over 1 at 0.3 eV, the lowest energy that is looked at, so no onset is given. A clear window, in which it stays under 1 just above the plasmon, is looked for only where the plasmon lies under 5 eV.", "At 633 nm, depending on the polarisation, it reflects 56% along a, 55% along b and 53% along c, a contrast of 3 points.", "The absorption of a small sphere of it in water has no strong, clear peak between 0.5 and 5 eV, but rises to 47 μm² per μm³ by 5 eV. The sphere's plasmon needs ε₁ near −3.5 and a small ε₂.", "From 3.11 eV to 3.76 eV, ε₁ is negative for one polarisation and positive for another, and that is the widest of several such stretches. But to count as hyperbolic it has to be larger in size than ε₂ in both, and no such range is 0.05 eV wide. Within that stretch it comes nearest at 3.28 eV, where ε is −0.12 + 16i along a, 2.4 + 15i along b and −2.3 + 15i along c."]}, "run_times": {"this_property": ["r²SCAN single point with independent-particle optics (8 atoms, 800 k-points, 400-point k-mesh for the optics, 113 bands, k·p interpolation between the k-points, spin-polarised): 65 s on 16 vCPUs (AMD EPYC)."]}}